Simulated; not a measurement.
{"formula": "C8H11N7O5", "space_group": "P-1", "property": "band gap", "method": {"name": "HSE06, without phonons or spin–orbit coupling, but for the values that name the coupling", "program": "dft", "known_error": ""}, "notes": ["HSE06's band edges were sought on its k-mesh, at points where the ground state's bands lie at or near their edges, and where its own levels pointed to a narrower gap. So a place that symmetry doesn't fix is usually taken from those bands, and is only rough.", "Coordinates of k are in the reciprocal axes of the conventional cell."], "values": {"band_gap_eV": 3.43, "gap_type": "indirect, but nearly direct", "valence_top_at": "zone-boundary point k = (0, 0.5, 0)", "conduction_bottom_at": "near k = (−0.32, 0.48, 0.05)", "least_direct_gap_eV": 3.45, "least_direct_gap_at": "zone-boundary point k = (0, 0.5, 0)", "band_gap_with_spin_orbit_eV": 3.43}, "structure": {"cell": {"a": 6.444, "b": 9.093, "c": 10.234, "alpha": 94.89, "beta": 96.14, "gamma": 107.74}, "sites": [["C", "2i", 0.0154, 0.3337, 0.2792], ["C", "2i", 0.0557, 0.7851, 0.9253], ["C", "2i", 0.1282, 0.8114, 0.7212], ["C", "2i", 0.1543, 0.9212, 0.3438], ["C", "2i", 0.2235, 0.477, 0.1091], ["C", "2i", 0.3079, 0.0423, 0.8946], ["C", "2i", 0.3651, 0.1314, 0.4228], ["C", "2i", 0.4546, 0.4774, 0.1596], ["H", "2i", 0.0563, 0.8096, 0.0304], ["H", "2i", 0.0916, 0.4266, 0.3587], ["H", "2i", 0.1969, 0.8716, 0.6418], ["H", "2i", 0.1971, 0.4654, 0.0013], ["H", "2i", 0.1996, 0.5851, 0.1482], ["H", "2i", 0.238, 0.1221, 0.8465], ["H", "2i", 0.3117, 0.0643, 1.0009], ["H", "2i", 0.4734, 0.0597, 0.8701], ["H", "2i", 0.4316, 0.4204, 0.8717], ["H", "2i", 0.4671, 0.2696, 0.1735], ["H", "2i", 0.4803, 0.4904, 0.2679], ["O", "2i", 0.0389, 0.2959, 0.5718], ["O", "2i", 0.0508, 0.3036, 0.7852], ["O", "2i", 0.3902, 0.6233, 0.5293], ["O", "2i", 0.4978, 0.3423, 0.1072], ["O", "2i", 0.5165, 0.2427, 0.6335], ["N", "2i", 0.0111, 0.7634, 0.3286], ["N", "2i", 0.0577, 0.3475, 0.1511], ["N", "2i", 0.1708, 0.8827, 0.8494], ["N", "2i", 0.2177, 0.9928, 0.2386], ["N", "2i", 0.2417, 1.0016, 0.4619], ["N", "2i", 0.3568, 0.1322, 0.2911], ["N", "2i", 0.506, 0.26, 0.5153]], "relaxed_in": "r²SCAN+rVV10", "starting_structure": "a measured one from the Crystallography Open Database"}, "ground_state": {"method": "r²SCAN+rVV10", "program": "dft", "energy_above_hull_meV_per_atom": 433, "band_gap_eV": 2.39, "magnetic_order": "none"}, "notes_on_the_results": {"notes": ["Spin–orbit coupling doesn't change the gap in r²SCAN on this structure, and so is taken not to change HSE06's.", "The remaining notes are on the crystal's structure and ground state.", "Its volume ends 9% smaller than in the measured structure from which it began. The calculation leaves out thermal and zero-point expansion."]}, "run_times": {"this_property": ["HSE06 single point with band energies (62 atoms, 24 k-points, bands at 5 k-points): 52 s on 32 vCPUs (Intel Xeon).", "r²SCAN single point, 2 runs (62 atoms): 14 s (24 k-points) and 23 s (72 k-points) on 16 vCPUs (Intel Xeon).", "r²SCAN single point with band energies, 2 runs (62 atoms, 24 k-points): 12 s (bands at 53 k-points) and 12 s (bands at 30 k-points) on 16 vCPUs.", "r²SCAN+SOC single point with band energies (62 atoms, 24 k-points, with a search for the band edges over many further k-points): 46 s on 16 vCPUs (Intel Xeon).", "Together these used 56 vCPU-minutes.", "Of these, the runs added for a study of the band edges with spin–orbit coupling (methods run: r²SCAN, r²SCAN+SOC) used 29 vCPU-minutes.", "A calculation may also rest on runs that weren't added for it."]}}